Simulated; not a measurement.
{"formula": "YbPdGe", "space_group": "Imm2", "property": "relaxed structure and formation energy", "method": {"name": "r²SCAN", "program": "our DFT code", "known_error": "On alloys and other crystals with few anions or none in our tests, it missed measured formation enthalpies by 0.05 eV per atom and volumes by 1.5% on average. Its competing phases and elements may have used any of our builds. Put on one zero, their energies agreed within 0.13 meV per atom in nine of ten, but about one magnetic run in fifty ended in another state."}, "notes": ["A learned potential took the relaxation's first steps, and DFT finished it. No distortion of lower symmetry was looked for, except any that an order of spins or orbitals brings, so the crystal may be unstable against one.", "The hull is built from a list of measured and predicted phases of these elements, in the same method. Most of those were relaxed by a learned potential and then loosely by DFT, which in a few left the potential's cell as it was.", "In our tests the cohesive energies of 22 transition metals missed by 0.4 eV per atom on average, and a compound carries its elements' errors in proportion.", "The states at the Fermi level are averaged over about 0.1 eV.", "A label such as Yb1 counts that element's sites, in the structure's order.", "The formation energy is relative to fcc Yb, fcc Pd (ferromagnetic in r²SCAN, unlike the real metal; the moments lower that metal by about 10 meV per Pd atom) and diamond Ge.", "A real form can lie above another if it is made at high pressure or temperature. DFT can also misrank two forms, as r²SCAN puts rutile above anatase, and hcp Co above bcc.", "r²SCAN binds trivalent Yb too weakly, by about 0.6 eV for each Yb atom beyond its usual error, and divalent YbCl₂ by 0.4, in our tests against measurement. It also puts Yb's filled 4f levels too high, which narrows the gap of a compound of divalent Yb or closes it."], "caution": "Some of these results are doubtful; see the notes after them.", "structure": {"cell": {"a": 4.386, "b": 21.026, "c": 7.515}, "sites": [["Yb", "2a", 0, 0, 0], ["Yb", "2b", 0, 0.5, 0.0888], ["Yb", "4d", 0, 0.1652, 0.0912], ["Yb", "4d", 0, 0.3323, 1.0003], ["Pd", "4d", 0, 0.0711, 0.3794], ["Pd", "4d", 0, 0.2316, 0.7127], ["Pd", "4d", 0, 0.3962, 0.3774], ["Ge", "4d", 0, 0.0988, 0.7079], ["Ge", "4d", 0, 0.2669, 0.3846], ["Ge", "4d", 0, 0.4369, 0.7066]], "relaxed_in": "r²SCAN", "before_relaxation": {"source": "a calculated one from the Materials Project", "space_group": "Imm2", "cell": {"a": 4.445, "b": 21.266, "c": 7.511}, "sites": [["Yb", "2a", 0, 0, 0], ["Yb", "2b", 0, 0.5, 0.0874], ["Yb", "4d", 0, 0.164, 0.0952], ["Yb", "4d", 0, 0.3313, 0.9953], ["Pd", "4d", 0, 0.0709, 0.3822], ["Pd", "4d", 0, 0.2304, 0.7105], ["Pd", "4d", 0, 0.3959, 0.3775], ["Ge", "4d", 0, 0.1012, 0.7096], ["Ge", "4d", 0, 0.269, 0.3831], ["Ge", "4d", 0, 0.4376, 0.7072]]}}, "values": {"formation_energy_eV_per_atom": -0.923, "energy_above_hull_meV_per_atom": 8, "cohesive_energy_eV_per_atom": 4.26, "band_gap_eV": 0.0, "states_at_fermi_level_per_eV_per_atom": 1.23, "unenhanced_sommerfeld_coefficient_mJ_per_K2_per_mol_of_atoms": 2.89, "density_g_per_cm3": 10.12, "volume_Å3_per_atom": 19.25, "magnetic_order": "ferrimagnetic", "kind_of_order_is_decided_in_this_method": false, "net_moment_μB_per_formula_unit": 0.02, "formation_energy_with_spin_orbit_eV_per_atom": -0.943, "band_gap_with_spin_orbit_eV": 0.0, "states_at_fermi_level_with_spin_orbit_per_eV_per_atom": null, "dimensions_of_bonding": 3, "is_polar": true, "nearest_neighbours_Å": {"Pd–Ge": 2.54, "Yb–Pd": 2.93, "Yb–Ge": 3.0}, "neighbours": {"Yb1": "6 Ge (4 at 3.00 and 2 at 3.02 Å), 6 Pd (2 at 3.22 and 4 at 3.23 Å) and 2 Yb at 3.54 Å", "Yb2, Yb3 and Yb4": "6 Pd at 2.93 to 3.22 Å, 6 Ge at 3.04 to 3.20 Å and 2 Yb at 3.54 to 3.59 Å", "Pd1": "3 Ge (1 at 2.54 and 2 at 2.55 Å), 6 Yb at 2.93 to 3.22 Å and 1 Pd at 2.99 Å", "Pd2 and Pd3": "4 Ge at 2.54 to 2.79 Å and 6 Yb at 3.01 to 3.23 Å", "Ge1 and Ge2": "4 Pd at 2.54 to 2.79 Å and 6 Yb at 3.02 to 3.20 Å", "Ge3": "3 Pd (2 at 2.55 and 1 at 2.62 Å), 1 Ge at 2.66 Å and 6 Yb at 3.00 to 3.19 Å"}, "lowest_mixture_of_other_formulas": [{"formula": "Yb2PdGe2", "space_group": "C2/m", "share_of_atoms": 0.556, "formation_energy_eV_per_atom": -0.897, "structure_is_from": "OQMD"}, {"formula": "YbPd2Ge", "space_group": "Pnma", "share_of_atoms": 0.444, "formation_energy_eV_per_atom": -0.857, "structure_is_by_analogy": true}], "energy_above_that_mixture_meV_per_atom": -43}, "measured": ["The measured magnetic order is ferromagnetic, non-collinear, with weak antiferromagnetic components, by neutron diffraction, on a powder, at low temperature (Tsujii et al., Journal of Physics Condensed Matter, 2015).", "The measured Curie temperature is 11.4 K (quoted by Tsujii et al., Journal of Physics Condensed Matter, 2015).", "The measured Sommerfeld coefficient is 150 mJ/K² per mole of formula units, in the ferromagnetic state (quoted by Tsujii et al., Journal of Physics Condensed Matter, 2015).", "A real order can be non-collinear, or repeat over a longer distance than any of the few arrangements that are calculated."], "notes_on_the_results": {"notes": ["The values with spin–orbit coupling rest on a further run, with no atom moved and the spins started along c. All the others leave it out. In our tests on six compounds, our DFT code and VASP differed by 0.01 eV per atom on average in the coupling's effect on the formation energy. The states vary steeply with energy near the Fermi level, so their average can be far from the density at that level itself.", "The crystal lies 8 meV per atom above another structure of this formula, one built by analogy with a form of HoPdGe, in space group Pmmn. That structure has a formation energy of −0.931 eV per atom and 19.2 Å³ per atom, and is listed with 24 atoms in its primitive cell. On its own mesh of k-points, that structure's gap is zero in r²SCAN.", "The relaxed crystal is itself among the listed phases, one from the Materials Project, and the Materials Project or the COD lists a sample in its space group.", "The magnetic order is undecided, since the lowest states are too close to rank with confidence. DFT often gives a metal weak moments that the real one lacks, so this one's may not be real.", "Spin–orbit coupling takes its largest spin moment from 0.33 to 0.15 μB."]}, "run_times": {"relaxation_and_ground_state": ["Our DFT code, r²SCAN single point, 2 runs (18 atoms): 50 s (25 k-points, spin-polarised) and 52 s (135 k-points, light settings) on 4 vCPUs (AMD EPYC).", "Our DFT code, r²SCAN single point, 14 runs: from 32 s (18 atoms, 288 k-points) to 6.0 min (36 atoms, 144 k-points, spin-polarised) on 16 vCPUs (AMD EPYC), summing to 30 min.", "Our DFT code, r²SCAN relaxation (18 atoms, 135 k-points, spin-polarised, 6 steps): 81 s on 16 vCPUs (AMD EPYC).", "Our DFT code, r²SCAN single point with band energies (18 atoms, 288 k-points, bands at 142 k-points, spin-polarised): 2.5 min on 16 vCPUs (AMD EPYC).", "Our DFT code, r²SCAN single point with density of states (18 atoms, 80 k-points, 640-point k-mesh for the density of states, spin-polarised): 73 s on 16 vCPUs (AMD EPYC).", "Our DFT code, r²SCAN+SOC single point with density of states (18 atoms, 80 k-points, 640-point k-mesh for the density of states): 4.3 min on 16 vCPUs (AMD EPYC).", "Together these used 10 vCPU-hours."]}}